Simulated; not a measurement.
{"material": "amorphous Al₆₉Ba₃₁ oxide", "family": "amorphous high-κ oxides", "design": {"base": "Al", "second": "Ba", "second_percent": 31, "third": null, "third_percent": 0, "fourth": null, "fourth_percent": 0, "nitrogen": 0}, "nominal_atomic_percent": {"Al": 29.42, "Ba": 13.22, "O": 57.36}, "method": "The learned potential PET-MAD-S 1.6 cooled 6 melts of about 102 atoms (starting temperature 3500 to 4000 K) at 77 to 88 K/ps, with its pressure corrected to DFT's, to 45% of their starting temperature, and then to 300 K in a few ps. r²SCAN+rVV10 then relaxed each glass's atoms and volume at 0 K. Springs kept the hot anions from pairing. So fast a quench leaves more disorder than a real glass has, and the composition may really crystallise or unmix. VASP then calculated the cells in r²SCAN+rVV10 at one k-point, without spin. A cell counts as relaxed if no force is over 0.15 eV/Å. A learned potential proposes how the ions follow a strain or a field, and directions in which it slides are pinned. That can leave one cell's modulus a fifth too high. The moduli are Voigt's averages, an upper bound. Neighbours are counted within 1.32 times the cation's usual distance to its three nearest anions, and their means are over the cations. The mean bond length averages each kind of bond's median. The formation energy is from the elements' crystals and molecules, whose runs had their own cutoff and k-meshes, with no correction. The electrons' responses are plain r²SCAN's. The spectrum is of independent electrons on a finer mesh, with the empty bands raised by HSE06's shift. Tauc's line is fitted where α is 30,000 to 200,000 per cm, and no gap is given where it ends well below the cells' lowest transitions. The index is at 633 nm, from ε∞ in a finite field, with that spectrum's dispersion.", "check_against_measurements": {"summary": "Against measurements on dense films and bulk glasses of oxides and oxynitrides, this method's mean error, and its root-mean-square error in a change, were: density 1% low and 5% (45 cases); Young's modulus 18% low and 21% (29 cases); index 1% high and 3% (34 cases); dielectric constant κ 3% low and 37% (76 cases); Tauc gap 13% low and 23% (31 cases, and 1 with no value). Over amorphous materials of all sorts, they were 1% high and 2% for 50 bond lengths, and 1% high and 13% for 53 coordination numbers. No formation energy or thermal conductivity was compared.", "properties": {"density": {"bar": "met", "least_change_taken_as_resolved": "12%"}, "Young's modulus": {"bar": "missed, with an error in a change of 21% (23% among films), against a bar of 11% and 64% for predicting no change", "least_change_taken_as_resolved": "26%"}, "refractive index": {"bar": "missed, with an error in a change of 4.1% among films, against a bar of 3.5% and 19% for predicting no change", "least_change_taken_as_resolved": "7%"}, "dielectric constant κ": {"bar": "missed, with an error in a change of 37% (45% among films), against a bar of 15% and 90% for predicting no change", "least_change_taken_as_resolved": "57%"}, "Tauc gap": {"bar": "missed, with an error in a change of 23%, against a bar of 9% and 39% for predicting no change", "least_change_taken_as_resolved": "26%"}, "mean bond length": {"bar": "missed, with an error in a change of 2.7% among films, against a bar of 2% and 22% for predicting no change", "least_change_taken_as_resolved": "4%"}, "mean coordination number": {"bar": "missed, with an error in a change of 13% (15% among films), against a bar of 10% and 69% for predicting no change", "least_change_taken_as_resolved": "17%"}}}, "density_g_per_cm3": {"mean": 3.895, "standard_error": 0.026, "cells": 6}, "youngs_modulus_gpa": {"mean": 72.232, "standard_error": 1.845, "cells": 6}, "refractive_index": {"mean": 1.697, "standard_error": 0.003, "cells": 4}, "static_dielectric_constant": {"mean": 10.846, "standard_error": 0.43, "cells": 4}, "tauc_gap_ev": {"mean": 5.533, "standard_error": 0.054, "cells": 4}, "mean_coordination": {"mean": 5.019, "standard_error": 0.029, "cells": 6}, "mean_bond_length_angstrom": {"mean": 2.225, "standard_error": 0.007, "cells": 6}, "formation_energy_ev_per_atom": {"mean": -3.256, "standard_error": 0.003, "cells": 6}, "reuss_lower_bound_on_youngs_modulus_gpa": 63.542, "neighbours": {"Al": {"O": {"number": 4.061, "median_distance_angstrom": 1.764}}, "Ba": {"O": {"number": 7.148, "median_distance_angstrom": 2.807}}, "O": {"Al": {"number": 2.083, "median_distance_angstrom": 1.764}, "Ba": {"number": 1.65, "median_distance_angstrom": 2.807}}}, "spectrum": {"note": "Near and below the gap it includes the defect states that so fast a quench leaves.", "photon_energy_ev": [4.5, 5.0, 5.5, 6.0, 6.5, 7.0, 7.5, 8.0, 8.5], "epsilon_2": [0.001, 0.01, 0.045, 0.135, 0.352, 0.764, 1.202, 1.698, 2.161]}, "notes_on_the_results": {"remarks": ["HSE06's highest filled and lowest empty levels at Γ, which may be a defect's, lie 4.74, 4.68, 5.13, 4.56 eV apart in the cells. It puts the six levels on each side of the gap 1.06 eV further apart, on average, than r²SCAN does.", "Tauc's line is fitted to the cells' mean r²SCAN spectrum of independent electrons, raised by that much, where α is 30,000 to 200,000 cm⁻¹. α first reaches 10,000 cm⁻¹ at 5.70 eV and 100,000 cm⁻¹ at 6.80 eV.", "The cells' own indices are 1.691, 1.693, 1.697, 1.707, and those cells' mean density is 3.922 g/cm³."]}, "run_times": ["melt and quench on the learned potential PET-MAD-S 1.6 (with VASP's single points, to correct its pressure), 6 runs (101 to 103 atoms): 4,924 to 9,856 s each on 4 vCPUs (AMD EPYC).", "r²SCAN+rVV10 relaxation in VASP, 6 runs (101 to 103 atoms): 265 to 684 s each on 16 vCPUs (AMD EPYC, Intel Xeon).", "r²SCAN response to a field in VASP, 4 runs (101 to 103 atoms): 954 to 1,617 s each on 16 vCPUs (AMD EPYC, Intel Xeon).", "r²SCAN+rVV10 force constants in VASP, 4 runs (101 to 103 atoms): 597 to 653 s each on 16 vCPUs (AMD EPYC, Intel Xeon).", "r²SCAN+rVV10 elastic constants in VASP, 6 runs (101 to 103 atoms): 784 to 1,242 s each on 16 vCPUs (AMD EPYC, Intel Xeon).", "HSE06 levels in VASP, 4 runs (101 to 103 atoms): 160 to 238 s each on 16 vCPUs (AMD EPYC, Intel Xeon).", "r²SCAN optical spectrum in VASP, 4 runs (101 to 103 atoms): 512 to 1,064 s each on 16 vCPUs (AMD EPYC)."]}